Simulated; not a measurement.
{"formula": "La2Pd5Sn3", "space_group": "Ibam", "property": "Bader charges", "method": {"name": "r²SCAN, with Bader's analysis of the density", "program": "our DFT code", "known_error": "In our tests on over 100 crystals, our DFT code's and VASP's mean charges of an element differed by 0.01 e in the median, and by about 0.3 e at most, in perchlorates, where our DFT code's match a calculation with all the electrons."}, "notes": ["Sites are numbered by element in the order of the structure's list, and are given only where an element's atoms differ by 0.05 e or more.", "A Bader charge is not an oxidation state: in a salt it's usually smaller, and in an alloy it also counts how the atoms share the space.", "Our own script averages the atoms' charges, and gives any maximum of the density on a bond between two like atoms of a non-metal or metalloid to those atoms.", "Electrons between the atoms, as in an electride, count as an atom's unless the density has a maximum there.", "The values leave out spin–orbit coupling."], "structure": {"cell": {"a": 11.008, "b": 12.595, "c": 6.333}, "sites": [["La", "8j", 0.2303, 0.1283, 0], ["Pd", "4a", 0, 0, 0.25], ["Pd", "8g", 0, 0.284, 0.25], ["Pd", "8j", 0.1667, 0.397, 0], ["Sn", "4b", 0.5, 0, 0.25], ["Sn", "8j", 0.1022, 0.8566, 0]], "relaxed_in": "r²SCAN", "starting_structure": "a calculated one from the Alexandria database"}, "values": {"mean_charges_e": {"La": 1.64, "Pd": -0.78, "Sn": 0.21}, "charges_of_unlike_sites_e": {"Pd1": -0.85, "Pd2": -0.66, "Pd3": -0.88, "Sn1": 0.3, "Sn2": 0.17}, "mean_basin_volumes_Å3": {"La": 22.9, "Pd": 22.0, "Sn": 21.2}}, "ground_state": {"method": "r²SCAN", "program": "our DFT code", "energy_above_hull_meV_per_atom": 53, "magnetic_order": "none"}, "run_times": {"this_property": ["Our DFT code, r²SCAN single point with Bader charges (20 atoms, 256 k-points): 55 s on 16 vCPUs (Intel Xeon)."]}}